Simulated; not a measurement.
{"formula": "Sc2AuGe", "space_group": "P2_1/m", "property": "plasma frequency and Fermi velocity", "method": {"name": "r²SCAN", "program": "The DFT code and BoltzTraP2 26.3.1", "known_error": "In our tests on 28 metals, its plasma frequencies missed the measured ones by 13% in the median and were mostly too high, most of all in the magnets Fe and FeSn, at 1.7 and 2.6 times the measured."}, "notes": ["BoltzTraP2 interpolated the bands from 935 irreducible k-points. The sums over the Fermi surface are at 300 K, without spin–orbit coupling. The plasma frequency is Drude's, unscreened. All electrons are taken to have one mean free path λ, which isn't calculated. Correlations that make electrons heavier are left out."], "structure": {"cell": {"a": 5.508, "b": 4.11, "c": 7.502, "beta": 110.06}, "sites": [["Sc", "2e", 0.2161, 0.25, 0.4269], ["Sc", "2e", 0.2178, 0.25, 0.9303], ["Au", "2e", 0.6752, 0.25, 0.7938], ["Ge", "2e", 0.6739, 0.25, 0.2937]], "relaxed_in": "r²SCAN", "starting_structure": "a calculated one from the Alexandria database"}, "values": {"plasma_frequency_eV": 3.3, "rms_fermi_velocity_1e5_m_per_s": 3.56, "resistivity_times_mean_free_path_1e-16_ohm_m2": 17.1, "lowest_plasma_frequency_eV": 2.1, "highest_plasma_frequency_eV": 4.76, "resistivity_times_mean_free_path_along_best_axis_1e-16_ohm_m2": 8.99, "resistivity_times_mean_free_path_along_worst_axis_1e-16_ohm_m2": 35.5}, "ground_state": {"method": "r²SCAN", "program": "dft", "energy_above_hull_meV_per_atom": 41, "magnetic_order": "none"}, "notes_on_the_results": {"notes": ["The plasma frequency is 4.76 eV at 8° from c, 2.38 at 8° from the normal to the bc plane and 2.10 along b, with a root mean square of 3.30. On their own k-mesh, these sums have 0.66 states per eV and atom at the Fermi level.", "The resistivity times λ is 8.99 × 10⁻¹⁶ Ω m² at 10° from c, 28.2 at 10° from the normal to the bc plane and 35.5 along b, with a harmonic mean of 17.1."]}, "run_times": {"this_property": ["r²SCAN single point with band energies, 5 runs (8 atoms, 270 k-points): from 9 s (bands at 144 k-points) to 20 s (bands at 935 k-points) on 16 vCPUs (AMD EPYC), summing to 66 s.", "BoltzTraP2, band interpolation and Boltzmann transport, 3 runs (8 atoms, 6 bands): from 4 s (144 irreducible k-points) to 6 s (935 irreducible k-points) on 4 vCPUs (AMD EPYC), summing to 14 s.", "Together these used 19 vCPU-minutes."]}}